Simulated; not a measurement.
{"formula": "Mg(OH)Cl", "space_group": "P6_3mc", "property": "band gap", "method": {"name": "HSE06, without phonons or spin–orbit coupling, but for the values that name the coupling", "program": "dft", "known_error": "In our tests on crystals other than halides to which it gave 4 to 6 eV, HSE06 missed 14 measured band gaps by 0.4 eV on average, nearly always too narrow, and 28 edges of absorption by as much, either way."}, "structure": {"cell": {"a": 3.363, "c": 10.252}, "sites": [["Mg", "2b", "1/3", "2/3", 0], ["O", "2a", 0, 0, 0.0746], ["H", "2a", 0, 0, 0.1691], ["Cl", "2b", "1/3", "2/3", 0.3397]], "relaxed_in": "r²SCAN+rVV10", "starting_structure": "a calculated one from the Open Quantum Materials Database"}, "values": {"band_gap_eV": 5.94, "gap_type": "direct", "valence_top_at": "Γ", "conduction_bottom_at": "Γ", "least_direct_gap_eV": 5.94, "band_gap_with_spin_orbit_eV": 5.9}, "ground_state": {"method": "r²SCAN+rVV10", "program": "dft", "energy_above_hull_meV_per_atom": 26, "band_gap_eV": 5.15, "magnetic_order": "none"}, "notes_on_the_results": {"notes": ["The gap with spin–orbit coupling is HSE06's, less the 0.04 eV that the coupling takes from the gap in r²SCAN on this structure.", "The remaining notes are on the crystal's structure and ground state.", "The crystal lies 26 meV per atom above another structure of this formula, one built by analogy with a form of CuOHCl, in space group P2_1/c."]}, "run_times": {"this_property": ["HSE06 single point (8 atoms, 72 k-points): 7 s on 16 vCPUs (AMD EPYC).", "r²SCAN single point, 2 runs (8 atoms): 8 s (147 k-points) and 9 s (484 k-points) on 4 vCPUs.", "r²SCAN single point with band energies, 2 runs (8 atoms, 147 k-points): 4 s (bands at 3 k-points) and 5 s (bands at 57 k-points) on 4 vCPUs.", "r²SCAN+SOC single point with band energies (8 atoms, 147 k-points, with a search for the band edges over many further k-points): 21 s on 16 vCPUs (Intel Xeon).", "Together these used 9.2 vCPU-minutes.", "Of these, the runs added for a study of the band edges with spin–orbit coupling (methods run: r²SCAN, r²SCAN+SOC) used 7.3 vCPU-minutes.", "A calculation may also rest on runs that weren't added for it."]}}